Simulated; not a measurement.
{"material": "amorphous W₇₉Ta₂₁", "family": "amorphous metals", "design": {"base": "W", "second": "Ta", "second_percent": 21, "third": null, "third_percent": 0, "fourth": null, "fourth_percent": 0}, "nominal_atomic_percent": {"Ta": 21.0, "W": 79.0}, "method": "One cell of this glass, which learned potentials quenched from the melt and DFT then relaxed. One cell's values scatter about the glass's. So fast a quench leaves more disorder than a real glass has, and the composition may really crystallise or unmix. VASP then calculated the cells in r²SCAN at one k-point, without spin. A cell counts as relaxed if no force is over 0.15 eV/Å. A learned potential proposes how the ions follow a strain, and directions in which it slides are pinned. That can leave one cell's modulus a fifth too high. The moduli are Voigt's averages, an upper bound. Neighbours are counted within the mean of their solid-angle shells, and their means are over the atoms. The mean bond length is over all those pairs. The check against measurements used each kind of bond's median instead, and not this mean. The formation energy is from the elements' crystals and molecules, whose runs had their own cutoff and k-meshes, with no correction.", "check_against_measurements": {"summary": "Against measurements on amorphous metals, this method's mean error, and its root-mean-square error in a change, were: density 3% high and 9% (31 cases); Young's modulus 9% low and 17% (58 cases, and 2 with no value). Over amorphous materials of all sorts, they were 1% high and 2% for 50 bond lengths, and 1% high and 13% for 53 coordination numbers. No formation energy or thermal conductivity was compared. Magnetisations were compared almost only for alloys rich in Fe, Co and Ni. The spins start parallel, so a dilute alloy can keep a moment here and really be no ferromagnet, as Co₄₅Y₅₅ did, with 0.12 T.", "properties": {"density": {"bar": "missed, with an error in a change of 9%, against a bar of 5.5% and 80% for predicting no change", "least_change_taken_as_resolved": "10%"}, "Young's modulus": {"bar": "missed, with an error in a change of 17% (20% among films), against a bar of 11% and 81% for predicting no change", "least_change_taken_as_resolved": "22%"}}}, "atoms_in_the_cell": {"Ta": 20, "W": 77}, "density_g_per_cm3": 17.966, "youngs_modulus_gpa": null, "mean_coordination": 12.845, "mean_bond_length_angstrom": 2.942, "formation_energy_ev_per_atom": 0.363, "bulk_modulus_gpa": null, "shear_modulus_gpa": null, "failures": [], "structure_from_the_learned_potential": {"cubic_cell_side_angstrom": 11.783, "positions_angstrom": {"Ta": [[3.562, 10.802, 1.706], [7.675, 6.733, 9.672], [6.633, 9.692, 10.141], [11.568, 8.305, 11.261], [4.314, 0.849, 7.135], [4.913, 6.099, 6.217], [0.236, 6.3, 9.44], [2.385, 4.103, 11.184], [9.771, 4.7, 8.343], [1.109, 0.007, 2.16], [1.965, 1.849, 6.597], [10.003, 7.754, 4.857], [11.059, 2.73, 6.019], [0.215, 5.659, 0.978], [11.159, 3.808, 10.742], [3.457, 2.346, 1.886], [2.678, 5.756, 8.358], [6.128, 2.621, 8.52], [1.604, 8.354, 1.767], [7.814, 0.744, 10.07]], "W": [[2.284, 11.481, 9.099], [4.47, 10.004, 8.299], [9.818, 6.068, 11.262], [9.16, 10.696, 8.023], [9.726, 3.758, 1.297], [2.889, 7.094, 4.31], [7.711, 2.11, 1.02], [3.143, 9.748, 4.047], [2.965, 0.862, 11.518], [3.482, 0.493, 4.343], [9.432, 0.474, 5.745], [10.19, 1.904, 8.913], [11.567, 5.465, 6.523], [9.364, 7.555, 7.432], [2.806, 6.839, 11.297], [5.352, 2.691, 11.347], [8.328, 0.228, 2.904], [8.249, 3.518, 10.268], [7.991, 9.872, 5.428], [4.061, 7.592, 1.908], [5.165, 4.947, 9.952], [5.625, 7.251, 11.495], [0.764, 2.774, 1.234], [0.741, 1.559, 10.292], [0.343, 6.454, 3.872], [5.735, 0.239, 0.551], [4.885, 7.415, 8.999], [6.538, 3.787, 5.534], [7.098, 5.257, 7.601], [6.613, 6.869, 2.258], [2.034, 4.67, 5.509], [6.551, 1.021, 5.244], [4.013, 3.016, 4.703], [8.345, 8.021, 0.451], [10.8, 11.217, 10.325], [4.039, 3.825, 7.266], [9.17, 4.908, 5.484], [3.556, 8.278, 6.54], [4.777, 4.904, 1.025], [8.195, 9.0, 2.949], [8.36, 2.521, 7.15], [0.834, 3.611, 8.368], [5.035, 0.32, 9.783], [6.78, 11.575, 7.624], [11.74, 0.288, 7.651], [2.28, 8.484, 9.119], [11.7, 9.379, 8.686], [9.221, 9.048, 10.02], [1.446, 10.36, 11.386], [10.344, 10.477, 3.729], [0.57, 0.083, 4.921], [7.421, 6.737, 5.007], [10.572, 10.525, 1.139], [5.936, 11.025, 3.323], [1.482, 2.445, 3.878], [9.312, 6.052, 2.641], [5.119, 10.445, 5.786], [4.87, 5.285, 3.638], [8.121, 10.879, 0.503], [3.98, 9.624, 11.028], [10.144, 1.354, 0.176], [7.385, 5.166, 0.332], [3.332, 2.455, 9.271], [6.716, 8.463, 7.295], [5.962, 9.364, 1.309], [5.547, 8.309, 4.311], [10.901, 9.864, 6.263], [0.683, 9.032, 4.275], [8.7, 2.578, 4.134], [0.869, 7.742, 6.723], [10.776, 1.41, 3.045], [5.929, 2.208, 2.96], [7.351, 4.438, 2.947], [11.293, 4.104, 3.545], [2.368, 5.101, 2.416], [2.143, 10.497, 6.639], [10.724, 8.054, 2.089]]}}, "structure_relaxed_by_dft": {"cubic_cell_side_angstrom": 11.8, "positions_angstrom": {"Ta": [[3.593, 10.819, 1.702], [7.655, 6.741, 9.692], [6.653, 9.699, 10.111], [11.638, 8.356, 11.262], [4.359, 0.88, 7.162], [4.925, 6.112, 6.257], [0.236, 6.29, 9.478], [2.374, 4.149, 11.209], [9.734, 4.702, 8.364], [1.178, 0.049, 2.251], [1.936, 1.858, 6.723], [10.007, 7.747, 4.849], [11.041, 2.785, 6.038], [0.199, 5.678, 0.956], [11.198, 3.806, 10.725], [3.457, 2.401, 1.907], [2.733, 5.793, 8.357], [6.201, 2.644, 8.652], [1.621, 8.365, 1.769], [7.818, 0.716, 10.175]], "W": [[2.306, 11.515, 9.097], [4.445, 10.015, 8.308], [9.814, 6.068, 11.234], [9.152, 10.649, 8.031], [9.747, 3.756, 1.297], [2.855, 7.065, 4.339], [7.763, 2.041, 1.035], [3.148, 9.751, 4.083], [2.987, 0.892, 11.549], [3.472, 0.486, 4.368], [9.441, 0.43, 5.769], [10.199, 1.922, 8.846], [11.505, 5.54, 6.494], [9.319, 7.511, 7.447], [2.783, 6.847, 11.318], [5.352, 2.654, 11.415], [8.289, 0.171, 2.914], [8.327, 3.458, 10.415], [8.048, 9.853, 5.457], [4.061, 7.625, 1.968], [5.165, 4.984, 9.957], [5.58, 7.26, 11.541], [0.751, 2.798, 1.226], [0.788, 1.603, 10.206], [0.314, 6.5, 3.819], [5.81, 0.195, 0.561], [4.908, 7.413, 8.995], [6.537, 3.756, 5.537], [7.093, 5.243, 7.603], [6.586, 6.858, 2.279], [1.976, 4.641, 5.557], [6.596, 1.003, 5.26], [3.989, 3.013, 4.747], [8.245, 7.979, 0.429], [10.867, 11.262, 10.245], [4.08, 3.792, 7.288], [9.139, 4.889, 5.466], [3.559, 8.322, 6.502], [4.726, 4.938, 1.027], [8.179, 8.984, 2.971], [8.346, 2.526, 7.102], [0.836, 3.777, 8.328], [5.036, 0.29, 9.823], [6.811, 11.604, 7.7], [11.738, 0.231, 7.616], [2.284, 8.506, 9.113], [11.702, 9.384, 8.659], [9.278, 9.032, 10.069], [1.426, 10.497, 11.425], [10.34, 10.49, 3.686], [0.555, 0.137, 4.942], [7.407, 6.721, 5.029], [10.723, 10.662, 1.102], [5.923, 11.029, 3.398], [1.487, 2.483, 3.917], [9.32, 6.085, 2.625], [5.178, 10.465, 5.803], [4.878, 5.26, 3.654], [8.317, 10.793, 0.398], [3.861, 9.495, 11.075], [10.221, 1.389, 0.065], [7.395, 5.161, 0.326], [3.357, 2.466, 9.318], [6.752, 8.493, 7.334], [6.002, 9.422, 1.286], [5.558, 8.29, 4.348], [10.942, 9.851, 6.238], [0.643, 9.095, 4.233], [8.698, 2.548, 4.108], [0.929, 7.74, 6.724], [10.79, 1.414, 3.022], [5.944, 2.197, 2.953], [7.371, 4.42, 2.914], [11.286, 4.116, 3.552], [2.34, 5.143, 2.459], [2.174, 10.52, 6.601], [10.684, 8.132, 2.026]]}}, "notes_on_the_results": {"why_null": "Values of youngs_modulus_gpa, bulk_modulus_gpa and shear_modulus_gpa that aren't known to be sound are left out."}, "run_times": ["melt and quench on the learned potential PET-MAD-S 1.6, 6 runs (97 to 104 atoms): 6,702 to 12,772 s each on 4 vCPUs (AMD EPYC).", "r²SCAN relaxation in VASP, 5 runs (97 to 103 atoms): 887 to 2,288 s each on 16 vCPUs (AMD EPYC, Intel Xeon).", "r²SCAN elastic constants in VASP, 5 runs (97 to 103 atoms): 1,664 to 2,144 s each on 16 vCPUs (AMD EPYC, Intel Xeon)."]}